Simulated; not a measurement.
{"material": "Pt5ZnP", "space_group": "P4/mmm (123)", "method": "Plane-wave PAW DFT in our DFT code, on a perfect, fully ordered crystal, which may really be disordered, or stable only at another pressure or temperature. The main method, r²SCAN, relaxed it at 0 K within its space group, and searched its primitive cell for a lower electronic or magnetic state. Its Fermi surface is in r²SCAN, PBEsol, LAK (the meta-GGA of Lebeda, Aschebrock and Kümmel), HSE06 and r²SCAN with spin–orbit coupling, all from that structure and any moments, with no further search. Spin–orbit coupling is left out unless it's named. The interpolated bands were cut into sheets at a row of energies, for a thermal mean at 295 K, and Chambers's formula was summed over the electrons' semiclassical orbits on them, without magnetic breakdown. Except in any section on phonons, the scattering isn't calculated. Every state is assumed to have either the same mean free path λ or the same relaxation time, whose size then cancels from the weak-field Hall coefficient. In LAK the sheets are the program's coarser ones, since the run with the usual ones failed. The Hall tensors for assumed scattering in LAK, at 295 K, and any bands' parts of them, come instead from further runs, in which our own code summed the weak-field limit of Chambers's formula over the sheets' triangles, with no orbits. Those sheets were cut at the usual accuracy, though in LAK without the program's optional refinement.", "definitions": "The Hall tensor R is that of E = (R B) × J, and is negative for electrons. Its mean is a third of its trace. The Hall density is 1/|eR|, from that mean, and counts the carriers only for a single round pocket. ρλ is the resistivity times an equal path, and its mean is that of the mean conductivity. The Hall mobility is the size of the mean R over the mean resistivity, so in an anisotropic metal it mixes directions. It's left out where the anisotropy is extreme, or puts it above the mobility for every choice of axes. The ballistic conductance is per area of the named plane. x lies along a, y in the plane of a and b, and z at right angles to both.", "tests": "Our tests, as shares of a Hall tensor's largest component (or of 0.5e-10 m³/C, if that is more), for assumed scattering: in the main method, finer meshes and sheets moved about 4,000 metals' tensors at 0 K by a median 0.3%, about one in 100 by over 10%, and the worst by 56%. Our own sum over the triangles stands in for the orbits where the usual sheets failed, where ρλ differs over tenfold between directions, or where the tensors at 0 and 295 K lie very far apart. In PBEsol, VASP with BoltzTraP2 repeated 131 cells of up to 8 atoms within a median 2.5% for equal paths and 5% for equal times, though a tenth were over about 20% off, and the worst 73%. The finer settings moved the mean transverse magnetoresistance at 100 T nm by a median 0.3% of itself and up to 20%, where it's over 0.001%. HSE06's k-mesh is twice as coarse as the others', and neither it nor the phonons' meshes were tested.", "lab_check": "Our Hall coefficients missed their lab check, which was fixed beforehand for equal paths. In 15 nonmagnetic compounds at room temperature, two of them silicides and none an aluminide, the main method's differed from the measured ones by a median 59%, with one sign wrong, and 5 of 14 elements' signs were wrong too. For equal times the compounds' differed by 57%, with no sign wrong. With the phonons' own scattering they differed by 39%, with no sign wrong, in the 14 that gave a value. Most of the measurements are of films or were read off figures, and three doubtful ones were left out. Other studies of three of our worst misses, which we looked for only afterwards, differ from those used by up to tenfold and lie nearer to ours, so these figures may overstate our errors up to twofold.", "series": ["Crystals in P4/mmm with 1 P, 1+4 Pt and 1 X in the primitive cell: Hall coefficients"], "doubts": ["Some of these results are doubtful; see the notes after them."], "with_the_phonons'_scattering": "Its phonons weren't calculated, so its stability is unchecked too.", "Hall_coefficient_at_295_K_for_assumed_scattering_1e-10_m3_C": {"r²SCAN": {"equal_mean_free_paths": {"field along a": 5.34, "field along c": 1.85, "mean": 4.18}, "equal_relaxation_times": {"field along a": 4.5, "field along c": 1.47, "mean": 3.49}}, "PBEsol": {"equal_mean_free_paths": {"field along a": 5.36, "field along c": 2.03, "mean": 4.25}, "equal_relaxation_times": {"field along a": 4.97, "field along c": 2.27, "mean": 4.07}}, "LAK": {"equal_mean_free_paths": {"field along a": 5.3, "field along c": 1.84, "mean": 4.15}, "equal_relaxation_times": {"field along a": 4.07, "field along c": 1.18, "mean": 3.11}}, "HSE06": {"equal_mean_free_paths": {"field along a": 5.1, "field along c": 1.66, "mean": 3.95}, "equal_relaxation_times": {"field along a": 3.96, "field along c": 1.62, "mean": 3.18}}, "r²SCAN with spin–orbit coupling": {"equal_mean_free_paths": {"field along a": 5.97, "field along c": 2.14, "mean": 4.7}, "equal_relaxation_times": {"field along a": 5.74, "field along c": 1.26, "mean": 4.25}}}, "its_mean_for_equal_paths": {"sign": "All 5 methods with a value have it positive, though they share that assumption.", "range_across_methods_1e-10_m3_C": 0.75, "as_percent_of_their_mean_size": 18.0}, "from_that_mean": {"r²SCAN": {"sign": "as of holes", "Hall_density_1e22_per_cm3": 1.49, "Hall_density_per_atom": 0.224, "Hall_mobility_for_each_nm_of_path_cm2_V_s": 2.82}, "PBEsol": {"sign": "as of holes", "Hall_density_1e22_per_cm3": 1.47, "Hall_density_per_atom": 0.22, "Hall_mobility_for_each_nm_of_path_cm2_V_s": 2.89}, "LAK": {"sign": "as of holes", "Hall_density_1e22_per_cm3": 1.51, "Hall_density_per_atom": 0.226, "Hall_mobility_for_each_nm_of_path_cm2_V_s": 2.79}, "HSE06": {"sign": "as of holes", "Hall_density_1e22_per_cm3": 1.58, "Hall_density_per_atom": 0.237, "Hall_mobility_for_each_nm_of_path_cm2_V_s": 2.55}, "r²SCAN with spin–orbit coupling": {"sign": "as of holes", "Hall_density_1e22_per_cm3": 1.33, "Hall_density_per_atom": 0.199, "Hall_mobility_for_each_nm_of_path_cm2_V_s": 2.88}}, "by_band_in_r²SCAN_for_equal_paths": {"about": "The bands near the Fermi level, upwards in energy, but for those with next to no part. Two that a screw axis sticks together on a face of the zone count as one.", "bands": [{"percent_of_the_conductivity": 3.2, "part_of_the_mean_Hall_coefficient_1e-10_m3_C": 0.449}, {"percent_of_the_conductivity": 9.0, "part_of_the_mean_Hall_coefficient_1e-10_m3_C": 0.813}, {"percent_of_the_conductivity": 19.4, "part_of_the_mean_Hall_coefficient_1e-10_m3_C": 1.59}, {"percent_of_the_conductivity": 66.1, "part_of_the_mean_Hall_coefficient_1e-10_m3_C": 1.97}, {"percent_of_the_conductivity": 2.3, "part_of_the_mean_Hall_coefficient_1e-10_m3_C": -0.651}]}, "magnetoresistance": {"about": "The rise of the resistivity in a field, in % and to no finer than 0.001, for equal paths. It depends only on the field times the path. A mean is over fields and currents along x, y and z. These values have no lab check.", "transverse_mean": {"r²SCAN": {"100 T nm": 1.5, "1000 T nm": 31.0}, "PBEsol": {"100 T nm": 1.4, "1000 T nm": 30.0}, "LAK": {"100 T nm": 1.5, "1000 T nm": 31.0}, "HSE06": {"100 T nm": 1.4, "1000 T nm": 29.0}, "r²SCAN with spin–orbit coupling": {"100 T nm": 1.0, "1000 T nm": 29.0}}, "longitudinal_mean": {"r²SCAN": {"100 T nm": 0.43, "1000 T nm": 12.0}, "PBEsol": {"100 T nm": 0.39, "1000 T nm": 11.0}, "LAK": {"100 T nm": 0.48, "1000 T nm": 13.0}, "HSE06": {"100 T nm": 0.42, "1000 T nm": 13.0}, "r²SCAN with spin–orbit coupling": {"100 T nm": 0.27, "1000 T nm": 10.0}}, "in_r²SCAN_at_100_T_nm": {"field along x": {"current along x": 0.48, "current along y": 0.67, "current along z": 3.1}, "field along y": {"current along x": 0.67, "current along y": 0.48, "current along z": 3.1}, "field along z": {"current along x": 0.6, "current along y": 0.6, "current along z": 0.35}}}, "Fermi_surface": {"r²SCAN": {"rho_lambda_1e-16_ohm_m2": {"along a": 15.0, "along c": 14.4, "mean": 14.8}, "mean_speed_1e5_m_s": 5.76, "ballistic_conductance_1e15_S_m2": {"(001)": 0.487, "(100)": 0.495, "(110)": 0.498, "(101)": 0.505, "(111)": 0.507}}, "PBEsol": {"rho_lambda_1e-16_ohm_m2": {"along a": 14.8, "along c": 14.5, "mean": 14.7}, "mean_speed_1e5_m_s": 5.35, "ballistic_conductance_1e15_S_m2": {"(001)": 0.485, "(100)": 0.497, "(110)": 0.502, "(101)": 0.507, "(111)": 0.511}}, "LAK": {"rho_lambda_1e-16_ohm_m2": {"along a": 15.0, "along c": 14.5, "mean": 14.9}, "mean_speed_1e5_m_s": 5.95, "ballistic_conductance_1e15_S_m2": {"(001)": 0.486, "(100)": 0.494, "(110)": 0.496, "(101)": 0.503, "(111)": 0.504}}, "HSE06": {"rho_lambda_1e-16_ohm_m2": {"along a": 15.6, "along c": 15.3, "mean": 15.5}, "mean_speed_1e5_m_s": 7.1, "ballistic_conductance_1e15_S_m2": {"(001)": 0.462, "(100)": 0.477, "(110)": 0.481, "(101)": 0.482, "(111)": 0.485}}, "r²SCAN with spin–orbit coupling": {"rho_lambda_1e-16_ohm_m2": {"along a": 15.5, "along c": 18.1, "mean": 16.3}, "mean_speed_1e5_m_s": 4.93, "ballistic_conductance_1e15_S_m2": {"(001)": 0.41, "(100)": 0.467, "(110)": 0.474, "(101)": 0.461, "(111)": 0.472}}}, "at_0_K": {"Hall_coefficient_1e-10_m3_C": {"r²SCAN": {"equal_mean_free_paths": {"field along a": 5.07, "field along c": 1.77, "mean": 3.97}, "equal_relaxation_times": {"field along a": 4.57, "field along c": 1.35, "mean": 3.5}}}, "largest_change_of_a_component_with_finer_meshes_and_sheets_in_r²SCAN": {"equal_mean_free_paths": {"1e-10_m3_C": 0.009, "percent_of_the_largest_component": 0.2}, "equal_relaxation_times": {"1e-10_m3_C": 0.006, "percent_of_the_largest_component": 0.1}}}, "copper_calculated_likewise": {"Hall_coefficient_at_295_K_1e-10_m3_C": {"with_the_phonons'_scattering": {"r²SCAN": -0.399, "PBEsol": -0.389, "RPBE": -0.477}, "equal_mean_free_paths": {"r²SCAN": -0.357, "PBEsol": -0.358, "LAK": -0.35, "HSE06": -0.375}, "equal_relaxation_times": {"r²SCAN": -0.452, "PBEsol": -0.453, "LAK": -0.444, "HSE06": -0.472}}, "transverse_magnetoresistance_at_100_T_nm_percent": {"r²SCAN": 0.027, "PBEsol": 0.027, "LAK": 0.027, "HSE06": 0.028}}, "structure_in_r²SCAN": {"conventional_cell": {"lengths_A": [3.8884, 3.8884, 6.9429], "angles_deg": [90.0, 90.0, 90.0]}, "primitive_vectors_A": [[3.8884, 0.0, 0.0], [0.0, 3.8884, 0.0], [0.0, 0.0, 6.9429]], "fractional_sites": [["Pt", 0.0, 0.0, 0.0], ["Pt", 0.0, 0.5, 0.2908], ["Pt", 0.5, 0.0, 0.2908], ["Pt", 0.0, 0.5, 0.7092], ["Pt", 0.5, 0.0, 0.7092], ["Zn", 0.5, 0.5, 0.0], ["P", 0.0, 0.0, 0.5]]}, "notes_on_the_results": {"doubts": ["In HSE06 the program warned of a possible lower state, with a gap or unpaired spins, though true metals can get that warning too. None was searched for."]}, "run_times": ["r²SCAN relaxation of the crystal, with a search for lower electronic states, in our DFT code (7 atoms): 153 s on 32 vCPUs (AMD EPYC 9755).", "r²SCAN Fermi sheets at 295 K, with their orbits in a magnetic field, in our DFT code (7 atoms): 285 s on 16 vCPUs (AMD EPYC).", "r²SCAN Fermi sheets at 0 K, with their orbits in a magnetic field, in our DFT code, 2 runs (7 atoms): 21 to 64 s each on 16 vCPUs (AMD EPYC, Intel Xeon).", "PBEsol Fermi sheets at 295 K, with their orbits in a magnetic field, in our DFT code (7 atoms): 140 s on 16 vCPUs (AMD EPYC).", "LAK Fermi sheets at 295 K, with their orbits in a magnetic field, in our DFT code, in which at least one calculation stopped for want of memory: 75 s on 16 vCPUs (AMD EPYC).", "LAK Fermi sheets at 295 K, with their orbits in a magnetic field, in our DFT code (7 atoms): 76 s on 16 vCPUs (Intel Xeon).", "HSE06 Fermi sheets at 295 K, with their orbits in a magnetic field, in our DFT code (7 atoms): 264 s on 16 vCPUs (AMD EPYC).", "r²SCAN with spin–orbit coupling Fermi sheets at 295 K, with their orbits in a magnetic field, in our DFT code (7 atoms): 224 s on 16 vCPUs (Intel Xeon).", "LAK Fermi sheets at 295 K, for the sum over their triangles, in our DFT code (7 atoms): 33 s on 16 vCPUs (Intel Xeon)."]}